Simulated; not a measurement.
{"formula": "La2Sc2Sn2O", "space_group": "I4/mmm", "property": "magnetic moments under pressure", "method": {"name": "r²SCAN, from cells of slightly less and more volume with the shape and atoms relaxed, at 0 K", "program": "dft", "known_error": "In our tests of r²SCAN on three strongly magnetic metals, the net moment's fall with pressure was within 12% of the measured one in two of them, but three times too small in YFe₂, and in 29 crystals whose d ln m/d ln V was 1 or more, another meta-GGA found no magnetic order in half, and typically differed by a factor of two in the rest."}, "notes": ["The values leave out spin–orbit coupling.", "The remaining notes are on the crystal's structure and ground state.", "r²SCAN can give a metal moments that are too large, or that the real one lacks, and can choose the wrong order."], "values": {"log_moment_slope_with_log_volume": 0.25, "hydrostatic_bulk_modulus_GPa": 74.9}, "structure": {"cell": {"a": 4.473, "c": 17.102}, "sites": [["La", "4e", 0, 0, 0.1729], ["Sc", "4c", 0, 0.5, 0], ["Sn", "4e", 0, 0, 0.3767], ["O", "2a", 0, 0, 0]], "relaxed_in": "r²SCAN", "starting_structure": "a calculated one from the Alexandria database"}, "ground_state": {"method": "r²SCAN", "program": "dft", "energy_above_hull_meV_per_atom": 0, "magnetic_order": "ferromagnetic", "kind_of_order_is_decided_in_this_method": false}, "notes_on_the_results": {"notes": ["With 2% less and more volume (steps of 0.02 in ln V), and the shape and atoms relaxed, in the same magnetic order, the pressure changes by +1.57 and −1.43 GPa, which is a bulk modulus of 74.9 GPa. Each 1% of volume changes a by 0.29% and c by 0.42%.", "The integral of the spin density's size, which is 0.29 μB per atom, changes by −0.49% when squeezed and by +0.50% when stretched, so d ln m/d ln V is 0.25. The net moment changes by −0.003 and +0.004 μB per formula unit."]}, "run_times": {"this_property": ["r²SCAN relaxation in a fixed cell, 5 runs (7 atoms, 512 k-points, spin-polarised): from 9 s (2 steps) to 52 s (4 steps) on 16 vCPUs, summing to 2.2 min."]}}